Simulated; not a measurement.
{"material": "amorphous SiO₂/largely crystalline HfO₂ with an oxide layer of 75% Eu and 25% Pr", "family": "dipole layers between amorphous silica and largely crystalline hafnia", "design": {"dopant": "Eu", "codopant": "Pr", "share": 25}, "added_cations_1e14_per_cm2": {"Eu": 5.44, "Pr": 1.81}, "method": "Learned potentials made this structure. NEP89 quenched the two films, and PET-MAD relaxed them, and then, with every mass set to 25 u, melted the middle of the stack at 5000 K, held it at 3200 K for 4.5 ps, cooled it to 1400 K in 9 ps and then to 100 K, and relaxed it. r²SCAN in VASP at 420 eV (PAW, Γ point, dipole correction) then relaxed it for up to 12 steps, towards 0.12 eV/Å. Atoms tagged 0 stayed where the potentials put them, and those tagged 2 moved as one body. A threshold shift is the vacuum step of a blank, which is the same stack with a layer of HfO₂, less this stack's. The learned potential is poor for open 4f shells, so it melted Y in place of Eu, and only the DFT relaxation tells the two apart. There Eu is trivalent, with its 4f electrons held in the core, so their levels are left out of the gap. The learned potential is poor for open 4f shells, so it melted La in place of Pr, and only the DFT relaxation tells the two apart. There Pr is trivalent, with its 4f electrons held in the core, so their levels are left out of the gap. Our DFT code has no PAW file of Eu, Gd or Yb with 4f in the core, so VASP calculated these cells. The undoped ones are our DFT code's.", "check_against_measurements": "This method missed its check: for six elements, differences between mean shifts were 0.32 V off, where 0.25 was allowed and predicting no change gives 0.44. That supports a large change's direction, and not its size. The other quantities are unchecked. No measured shift was compared for Eu. No measured shift was compared for Pr.", "limits": "There is no silicon channel, gate metal or fixed charge, and the layer was put at the interface by hand. The potentials have no explicit long-range electrostatics. PET-MAD's energies favour large dipoles more than r²SCAN's do, so it probably exaggerates differences between layers. The slab's free faces can set its gap. The melt's height is fixed by an assumed volume for each oxide, which the added thickness mostly repeats.", "note": "This is one small glass. Its step scatters from glass to glass by 0.6 to 1.2 V, depending on the layer, so only the mean of many is a prediction. A state's shares are of its weight inside VASP's PAW spheres, and another division would give other shares.", "caution": "Some of these results are doubtful; see the notes after them.", "zero_of_the_shifts": "The blank only adds HfO₂ to HfO₂, which should shift nothing, yet its vacuum step lies 0.26 ± 0.05 V from that of the stack with no layer, for an unknown cause. So the zero of these shifts is unsure by about that much, and those from the blank were mostly more negative than the measured ones.", "threshold_shift_of_all_cells_V": {"mean": -0.383, "standard_error": 0.066, "cells": 128, "mean_from_the_stack_with_no_layer": -0.118}, "r2SCAN": {"vacuum_step_hafnia_less_silica_eV": -2.413, "slab_gap_eV": 3.531, "highest_filled_state_shares": {"Si": 0.01, "O": 0.9, "Hf": 0.0, "Eu": 0.09, "Pr": 0.0}, "lowest_empty_state_shares": {"Si": 0.0, "O": 0.15, "Hf": 0.85, "Eu": 0.0, "Pr": 0.0}, "threshold_shift_V": 1.166, "largest_force_left_eV_per_angstrom": 0.071, "dopants": {"Eu": {"effective_coordination_number": 5.7, "oxygen_bond_angstrom": 2.328, "share_of_its_oxygens_on_Si": 0.44, "share_of_its_oxygens_on_Hf": 0.6}, "Pr": {"effective_coordination_number": 4.86, "oxygen_bond_angstrom": 2.377, "share_of_its_oxygens_on_Si": 0.55, "share_of_its_oxygens_on_Hf": 0.55}}, "Si_O_Si_bridges": 41, "oxygens_on_one_Si": 14, "O_O_bonds": 0}, "structure_from_the_learned_potentials": {"cell_angstrom": [10.5, 10.5, 29.0], "elements": "Si O O O O O O Si O Si O O Si O Si Si O O O O O O O Si O Si Si Si O Si O O Si O Si O O O Si Si O O O O O O Si Si O O O O O O Si Si O O O O O Si Si O O O O Si O Si O Si Hf O O Hf O O Hf Hf Hf O O Hf O O Hf O O O O O O Hf Hf O O Hf O O O O O O O O Hf O O Hf O O Hf Hf O O Hf O O O O O O Hf O Hf O O O Hf O O O Hf Hf Hf Hf O O O O O Hf Hf Eu O O O Pr O O O O Eu Eu Pr O O Eu Eu Eu O O O", "tags": "11101010101011101001100101010110001111101001011000011100110100110100000121111222111222112121221211121112111222122122121122212111121221212121222211111111111111111111", "positions_angstrom": [[6.592, 4.407, 11.816], [1.694, 8.42, 9.415], [7.974, 6.314, 14.095], [4.388, 4.452, 6.129], [1.688, 6.35, 11.104], [7.135, 4.186, 6.062], [3.825, 1.508, 12.322], [8.097, 5.47, 6.437], [9.047, 1.975, 10.724], [2.338, 1.19, 5.873], [6.52, 1.457, 9.847], [5.652, 2.505, 7.506], [5.453, 7.621, 9.716], [6.86, 6.753, 9.82], [7.966, 4.679, 14.428], [0.326, 8.301, 8.498], [8.12, 7.785, 11.862], [5.387, 7.601, 8.106], [7.51, 8.94, 7.04], [7.192, 0.63, 12.233], [1.331, 5.287, 13.469], [2.685, 3.723, 7.841], [7.8, 0.941, 7.63], [0.106, 2.508, 10.861], [9.202, 10.196, 5.484], [7.794, 0.932, 10.754], [0.176, 9.542, 5.816], [0.675, 2.294, 16.669], [9.549, 5.746, 5.736], [3.824, 2.769, 11.274], [9.928, 9.446, 11.918], [5.148, 8.707, 5.845], [6.307, 1.23, 8.278], [0.181, 9.492, 7.43], [2.582, 7.618, 10.571], [6.152, 5.931, 12.325], [9.635, 8.04, 9.568], [3.992, 6.961, 10.085], [7.287, 5.342, 9.155], [5.132, 10.328, 6.101], [7.527, 3.885, 13.068], [1.743, 5.409, 5.901], [5.978, 4.854, 8.343], [0.205, 4.088, 11.324], [0.517, 6.892, 7.708], [3.452, 2.193, 9.762], [1.494, 4.932, 11.905], [0.481, 6.482, 6.134], [0.49, 7.967, 5.348], [2.345, 2.781, 5.416], [3.814, 0.568, 5.556], [5.602, 8.921, 10.627], [8.173, 9.99, 10.113], [0.846, 1.585, 11.939], [2.765, 4.144, 6.271], [6.256, 7.944, 6.776], [7.526, 4.432, 10.482], [6.368, 8.383, 13.686], [8.501, 5.274, 8.012], [2.79, 3.944, 11.694], [6.557, 0.323, 5.438], [7.849, 10.387, 6.369], [7.099, 7.126, 12.932], [2.894, 8.771, 11.69], [1.267, 0.123, 5.244], [0.863, 2.42, 9.403], [5.297, 0.058, 7.727], [2.272, 2.344, 8.586], [1.971, 1.234, 7.457], [5.749, 4.013, 6.952], [7.004, 6.656, 6.157], [8.951, 8.773, 10.837], [9.936, 2.246, 23.321], [6.953, 9.086, 18.073], [6.742, 3.982, 20.088], [0.524, 5.774, 19.476], [4.67, 0.445, 20.019], [3.538, 3.994, 23.748], [2.095, 7.493, 22.226], [4.686, 5.742, 23.314], [1.675, 9.773, 15.737], [4.56, 7.43, 16.538], [4.57, 7.395, 19.614], [9.934, 5.745, 23.33], [5.936, 5.744, 21.729], [5.978, 0.492, 23.695], [2.873, 3.907, 17.918], [1.831, 3.991, 19.981], [8.786, 7.496, 23.756], [1.288, 1.439, 15.48], [8.789, 0.501, 23.756], [1.814, 7.604, 19.894], [8.787, 3.993, 23.751], [4.685, 9.24, 23.32], [0.438, 9.289, 19.582], [0.685, 9.238, 21.744], [7.685, 10.471, 16.106], [0.366, 2.309, 19.727], [9.805, 3.964, 19.365], [0.729, 3.996, 23.694], [7.133, 7.479, 20.103], [1.958, 7.829, 16.182], [1.627, 2.008, 18.058], [3.213, 9.242, 21.932], [9.738, 6.07, 17.742], [4.527, 5.029, 18.358], [3.053, 7.693, 18.001], [8.465, 2.246, 21.932], [0.729, 0.495, 23.694], [7.351, 7.495, 22.223], [9.556, 9.15, 17.987], [3.538, 7.493, 23.747], [9.936, 9.244, 23.331], [5.862, 5.816, 19.62], [8.464, 9.247, 21.945], [3.21, 5.743, 21.931], [8.264, 0.377, 18.009], [0.692, 2.244, 21.739], [4.154, 2.458, 18.671], [7.164, 0.409, 19.978], [0.684, 5.748, 21.743], [3.216, 2.242, 21.938], [5.979, 4.0, 23.695], [5.936, 2.122, 19.625], [3.538, 0.491, 23.751], [5.682, 9.164, 19.674], [5.404, 0.394, 14.453], [4.315, 9.378, 18.174], [3.575, 0.503, 16.537], [7.352, 0.496, 22.228], [9.81, 7.459, 19.914], [8.463, 5.746, 21.942], [5.978, 7.49, 23.69], [8.436, 7.507, 18.453], [7.349, 3.996, 22.223], [3.227, 0.577, 18.592], [4.684, 2.243, 23.327], [9.802, 0.625, 19.546], [5.938, 2.25, 21.744], [7.054, 5.933, 17.938], [0.728, 7.495, 23.704], [5.939, 9.239, 21.738], [2.1, 3.993, 22.222], [2.101, 0.492, 22.224], [4.978, 9.972, 12.39], [9.677, 1.962, 17.182], [1.815, 0.496, 20.145], [0.126, 9.595, 14.557], [8.369, 10.129, 13.97], [5.294, 3.5, 11.503], [9.332, 4.381, 15.226], [2.013, 5.833, 18.015], [6.903, 4.312, 15.606], [5.478, 9.543, 16.132], [3.694, 1.681, 14.696], [0.726, 5.888, 15.486], [3.69, 3.825, 16.07], [2.837, 10.087, 14.181], [5.238, 5.416, 16.33], [1.348, 10.132, 12.518], [8.489, 4.038, 17.413], [0.991, 3.87, 16.698], [1.775, 9.541, 18.018], [7.177, 2.164, 18.043]]}, "structure_after_r2SCAN": {"cell_angstrom": [10.5, 10.5, 29.0], "elements": "Si O O O O O O Si O Si O O Si O Si Si O O O O O O O Si O Si Si Si O Si O O Si O Si O O O Si Si O O O O O O Si Si O O O O O O Si Si O O O O O Si Si O O O O Si O Si O Si Hf O O Hf O O Hf Hf Hf O O Hf O O Hf O O O O O O Hf Hf O O Hf O O O O O O O O Hf O O Hf O O Hf Hf O O Hf O O O O O O Hf O Hf O O O Hf O O O Hf Hf Hf Hf O O O O O Hf Hf Eu O O O Pr O O O O Eu Eu Pr O O Eu Eu Eu O O O", "tags": "11101010101011101001100101010110001111101001011000011100110100110100000121111222111222112121221211121112111222122122121122212111121221212121222211111111111111111111", "positions_angstrom": [[6.607, 4.349, 11.76], [1.702, 8.437, 9.394], [8.006, 6.208, 14.052], [4.388, 4.452, 6.129], [1.68, 6.356, 11.033], [7.135, 4.186, 6.062], [3.749, 1.486, 12.25], [8.097, 5.47, 6.437], [9.034, 1.999, 10.618], [2.338, 1.19, 5.873], [6.505, 1.429, 9.856], [5.652, 2.505, 7.506], [5.473, 7.578, 9.702], [6.89, 6.728, 9.823], [8.068, 4.558, 14.317], [0.326, 8.301, 8.498], [8.125, 7.824, 11.903], [5.387, 7.601, 8.106], [7.51, 8.94, 7.04], [7.296, 0.602, 12.207], [1.422, 5.259, 13.396], [2.685, 3.723, 7.841], [7.8, 0.941, 7.63], [0.069, 2.558, 10.832], [9.202, 10.196, 5.484], [7.822, 0.924, 10.711], [0.176, 9.542, 5.816], [0.789, 2.133, 16.524], [9.549, 5.746, 5.736], [3.808, 2.761, 11.212], [9.968, 9.428, 11.828], [5.148, 8.707, 5.845], [6.307, 1.23, 8.278], [0.181, 9.492, 7.43], [2.605, 7.594, 10.508], [6.177, 5.875, 12.3], [9.628, 7.994, 9.548], [4.011, 6.909, 10.052], [7.298, 5.324, 9.136], [5.132, 10.328, 6.101], [7.598, 3.811, 12.952], [1.743, 5.409, 5.901], [5.978, 4.854, 8.343], [0.164, 4.145, 11.268], [0.517, 6.892, 7.708], [3.478, 2.151, 9.716], [1.493, 4.938, 11.823], [0.481, 6.482, 6.134], [0.49, 7.967, 5.348], [2.345, 2.781, 5.416], [3.814, 0.568, 5.556], [5.666, 8.866, 10.607], [8.188, 9.979, 10.058], [0.761, 1.667, 11.963], [2.765, 4.144, 6.271], [6.256, 7.944, 6.776], [7.524, 4.377, 10.431], [6.4, 8.279, 13.75], [8.501, 5.274, 8.012], [2.772, 3.946, 11.553], [6.557, 0.323, 5.438], [7.849, 10.387, 6.369], [7.122, 7.058, 12.928], [2.959, 8.745, 11.606], [1.267, 0.123, 5.244], [0.876, 2.431, 9.41], [5.297, 0.058, 7.727], [2.272, 2.344, 8.586], [1.971, 1.234, 7.457], [5.749, 4.013, 6.952], [7.004, 6.656, 6.157], [8.946, 8.756, 10.788], [10.041, 2.075, 23.12], [7.076, 8.923, 17.919], [6.865, 3.812, 19.881], [0.624, 5.619, 19.311], [4.796, 0.286, 19.84], [3.643, 3.824, 23.547], [2.2, 7.323, 22.025], [4.791, 5.572, 23.113], [1.834, 9.638, 15.584], [4.609, 7.29, 16.412], [4.699, 7.227, 19.418], [10.039, 5.575, 23.129], [6.041, 5.573, 21.528], [6.083, 0.322, 23.495], [2.97, 3.754, 17.82], [1.959, 3.816, 19.801], [8.891, 7.326, 23.556], [1.409, 1.32, 15.323], [8.894, 0.331, 23.555], [1.924, 7.445, 19.743], [8.892, 3.823, 23.551], [4.79, 9.07, 23.119], [0.546, 9.127, 19.41], [0.79, 9.068, 21.544], [7.851, 10.298, 15.973], [0.473, 2.124, 19.545], [9.941, 3.808, 19.262], [0.834, 3.826, 23.494], [7.246, 7.311, 19.932], [2.042, 7.696, 16.041], [1.749, 1.834, 17.9], [3.318, 9.071, 21.731], [9.854, 5.918, 17.614], [4.63, 4.845, 18.212], [3.146, 7.56, 17.842], [8.57, 2.076, 21.732], [0.834, 0.325, 23.494], [7.456, 7.325, 22.022], [9.667, 8.979, 17.851], [3.642, 7.323, 23.546], [10.042, 9.074, 23.131], [5.975, 5.652, 19.426], [8.569, 9.077, 21.744], [3.315, 5.573, 21.73], [8.386, 0.2, 17.846], [0.797, 2.074, 21.538], [4.267, 2.288, 18.491], [7.276, 0.244, 19.819], [0.789, 5.578, 21.542], [3.321, 2.072, 21.737], [6.084, 3.83, 23.494], [6.042, 1.946, 19.439], [3.643, 0.321, 23.55], [5.791, 8.999, 19.487], [5.533, 0.423, 14.368], [4.403, 9.221, 18.035], [3.618, 0.338, 16.405], [7.457, 0.326, 22.027], [9.924, 7.294, 19.76], [8.568, 5.576, 21.741], [6.082, 7.319, 23.49], [8.547, 7.354, 18.306], [7.454, 3.826, 22.022], [3.336, 0.415, 18.433], [4.79, 2.073, 23.126], [9.921, 0.448, 19.397], [6.044, 2.079, 21.543], [7.15, 5.818, 17.763], [0.833, 7.325, 23.503], [6.044, 9.069, 21.537], [2.205, 3.823, 22.021], [2.206, 0.322, 22.023], [4.961, 9.944, 12.339], [9.806, 1.775, 17.071], [1.925, 0.34, 19.974], [0.253, 9.551, 14.446], [8.478, 9.956, 13.807], [5.282, 3.462, 11.518], [9.45, 4.277, 15.085], [2.124, 5.688, 17.864], [7.014, 4.107, 15.472], [5.601, 9.397, 15.928], [3.794, 1.693, 14.62], [0.855, 5.733, 15.456], [3.716, 3.704, 15.938], [3.017, 9.918, 14.058], [5.303, 5.276, 16.119], [1.415, 10.18, 12.418], [8.578, 3.86, 17.286], [1.066, 3.719, 16.616], [1.876, 9.381, 17.875], [7.26, 1.948, 17.861]]}, "notes_on_the_results": {"known_limit": "Where our DFT code holds a lanthanide's 4f shell in the core, it uses pslibrary's PAW files with an added f projector. That projector was set by agreement with VASP, so a repeat in VASP isn't wholly independent. "}, "run_times": ["melt and quench of 2 cells with the learned potential PET-MAD, 64 runs (164 atoms): 2,054 to 5,279 s each on 4 vCPUs (AMD EPYC, Intel Xeon).", "r²SCAN relaxation in VASP, 128 runs (164 atoms): 1,186 to 5,922 s each on 16 vCPUs (AMD EPYC, Intel Xeon).", "HSE06 single point in VASP, 4 runs (164 atoms): 1,214 to 2,394 s each on 16 vCPUs (AMD EPYC)."]}